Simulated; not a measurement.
{"conductor": "Nb3Al (A15)", "space_group": "Pm-3n (223)", "shape": "a free-standing wire along [100]", "atoms_in_the_bare_cut's_repeat": "Al2Nb6", "nominal_diameter_nm_at_r²SCAN's_lattice": 0.59, "series": ["The wires of Nb3Al (A15) along [100]"], "about": "The ballistic conductance counts the channels that are open along the current, with the atoms at rest. It's the most that this perfect periodic structure could pass, with ideal contacts, and isn't a resistivity: a real line conducts far less once it's longer than a mean free path, and roughness can scatter its surface's states most.", "method": "Plane-wave PAW DFT in VASP, in r²SCAN, PBEsol, RPBE and PBEsol+SOC, at 450 eV, with the datasets Al and Nb_pv, about 11 Å of vacuum and no dipole correction. The structure is r²SCAN's, and in PBEsol and RPBE it's scaled evenly to that method's own bulk volume, without being relaxed again. PBEsol+SOC adds spin–orbit coupling to PBEsol's converged potential from a run with no spin, without further self-consistency. The self-consistent run, which gives the work function, has a Gaussian smearing of 0.06 eV, and k-points that span 60 Å or more. In its fixed potential we took the bands and their slopes at 52 k-points in r²SCAN, on a mesh that is 4 times as fine near the Fermi level. Our own script then continued each level linearly across its cell of that mesh, found the chemical potential at 300 K, and averaged the number of open channels over the electrons' energies. The bulk's values are calculated likewise, along the same direction. The nominal diameter and cross-section are those of a cylinder that holds the conductor's atoms at the bulk's mean volume for an atom. The excess energy is at 0 K, over as much of the bulk crystal as its atoms make. 1 fΩ m² is 10⁻¹⁵ Ω m², and one quantum is 77.5 µS.", "structure_found_by": "Of the round cuts of about this diameter through the crystal, we took the one that breaks the fewest bonds for its girth and keeps near the formula, by a count of bonds and not by DFT. It keeps r²SCAN's bulk lattice along its axis, in the shortest repeat. PBEsol relaxed all its atoms, both as cut and from a shaken start with no symmetry. The shaken one ended no lower, to within 5 meV, so r²SCAN then relaxed the other. Longer repeats and other packings weren't searched, so it needn't be the lowest form, and a real wire might reconstruct or break up. r²SCAN's relaxation has 0.1 eV of smearing, and k-points that span 80 Å or more. With those it also tried a start with parallel moments and one with mixed signs. The cell is 0.030 eV lower with moments, so it was relaxed again with them, and the other methods start from those. Each method's final run also started from larger moments, whose state is taken, with no further relaxation, if it's over 3 meV lower. r²SCAN was also searched again with its final run's settings, from parallel and mixed moments, and the lowest settled state is taken if it's over 3 meV lower, in that method alone and with no further relaxation. A gain of under 30 meV must also pass 3 meV on denser k-points. Another magnetic order may be lower still. We also relaxed it once more from the start that gave r²SCAN's second state, but that didn't end clearly lower, so it isn't used.", "tests": "Our sums gave free electrons' exact conductance within 1% in one, two and three dimensions, but they can miscount at a node or a small gap, usually upwards, unless the mesh there is very fine. Several metals' bulk conductances are within about 1% of those that a second code, our DFT code, gave by another method, and CoSi's and CuAl2's within 3%. A finer mesh moved most tested bulks' by at most about 1%. In six wires, of Cu, Ru, Mo, NiAl, CoSi and NbAs, a cutoff of 600 eV, 5 Å more vacuum or denser k-points in the self-consistent run moved r²SCAN's conductance by at most 1.3%, its excess energy by 0.2% and its work function by 0.09 eV (2%). Two other settings matter more. ", "lab_check": "The conductance hasn't been checked against measurements. The work functions missed our check, on 24 clean faces of ten elements, in films of 1.5 nm or more, against Derry, Kern and Worth's recommended values (as arXiv:1902.07811 quotes them). On average r²SCAN's were 0.28 eV (5.9%) off, PBEsol's 0.20 eV (4.2%) and RPBE's 0.41 eV (8.7%), mostly too low, where our mark was 5%. Their changes between faces were 38 to 43% off, against a mark of 35%, though about 89% had the right sign.", "doubts": ["Some of these results are doubtful; see the notes after them."], "results": {"r²SCAN": {"ballistic_conductance_along": {"[100]": {"in_quanta_of_2e2_over_h": 2.99, "per_area_of_the_cross_section_per_fOhm_m2": 0.854, "the_bulk's_per_fOhm_m2": 0.964, "over_the_bulk's": 0.886, "quanta_with_the_chemical_potential_shifted_by_eV": {"-0.2": 2.7, "-0.1": 3.25, "+0.1": 2.56, "+0.2": 4.1}, "percent_in_the_up_spin": 45, "conductivity_over_the_bulk's_if_all_states_had_one_lifetime": 1.44}}, "density_of_states_at_the_chemical_potential_per_eV_and_atom_of_the_conductor": 0.984, "the_bulk's_density_of_states": 1.75, "work_function_eV": 3.73, "excess_energy_eV_per_atom": 1.771, "excess_energy_per_nominal_surface_J_m2": 2.36, "moments_in_the_atoms'_spheres_muB": {"least": -0.01, "most": 0.47, "sum": 0.91}, "another_state_of_the_spins": {"from": "larger starting moments", "moments_muB": {"least": -0.17, "most": 0.28, "sum": 0.26}, "check": "With k-points that span 150 Å, starting from larger moments lowered the cell by 0.2 meV at best, perhaps in another state. That is under 3 meV, so the relaxation's own state is kept.", "conductance_per_area_per_fOhm_m2": {"[100]": 0.893}}}, "PBEsol": {"lengths_scaled_by": 0.9917, "ballistic_conductance_along": {"[100]": {"in_quanta_of_2e2_over_h": 4.41, "per_area_of_the_cross_section_per_fOhm_m2": 1.28, "the_bulk's_per_fOhm_m2": 0.967, "over_the_bulk's": 1.33, "quanta_with_the_chemical_potential_shifted_by_eV": {"-0.2": 3.74, "-0.1": 3.69, "+0.1": 4.86, "+0.2": 3.42}, "percent_in_the_up_spin": 51, "conductivity_over_the_bulk's_if_all_states_had_one_lifetime": 1.68}}, "density_of_states_at_the_chemical_potential_per_eV_and_atom_of_the_conductor": 1.4, "the_bulk's_density_of_states": 1.7, "work_function_eV": 3.78, "excess_energy_eV_per_atom": 1.83, "excess_energy_per_nominal_surface_J_m2": 2.48, "moments_in_the_atoms'_spheres_muB": {"least": 0.0, "most": 0.06, "sum": 0.14}}, "RPBE": {"lengths_scaled_by": 1.0073, "ballistic_conductance_along": {"[100]": {"in_quanta_of_2e2_over_h": 3.54, "per_area_of_the_cross_section_per_fOhm_m2": 0.999, "the_bulk's_per_fOhm_m2": 0.961, "over_the_bulk's": 1.04, "quanta_with_the_chemical_potential_shifted_by_eV": {"-0.2": 3.07, "-0.1": 3.49, "+0.1": 4.45, "+0.2": 3.56}, "percent_in_the_up_spin": 55, "conductivity_over_the_bulk's_if_all_states_had_one_lifetime": 1.49}}, "density_of_states_at_the_chemical_potential_per_eV_and_atom_of_the_conductor": 1.19, "the_bulk's_density_of_states": 1.91, "work_function_eV": 3.61, "excess_energy_eV_per_atom": 1.549, "excess_energy_per_nominal_surface_J_m2": 2.04, "moments_in_the_atoms'_spheres_muB": {"least": -0.02, "most": 0.25, "sum": 0.5}}, "PBEsol+SOC": {"lengths_scaled_by": 0.9917, "ballistic_conductance_along": {"[100]": {"in_quanta_of_2e2_over_h": 4.48, "per_area_of_the_cross_section_per_fOhm_m2": 1.3, "the_bulk's_per_fOhm_m2": 0.904, "over_the_bulk's": 1.44, "quanta_with_the_chemical_potential_shifted_by_eV": {"-0.2": 3.72, "-0.1": 3.38, "+0.1": 4.66, "+0.2": 3.35}, "conductivity_over_the_bulk's_if_all_states_had_one_lifetime": 1.85}}, "density_of_states_at_the_chemical_potential_per_eV_and_atom_of_the_conductor": 1.39, "the_bulk's_density_of_states": 1.67}}, "agreement_on_the_conductance_per_area": {"[100]": {"range_across_methods_as_percent_of_their_mean": 41, "it_is": "above the bulk's in some methods, and below it in others"}}, "inside_the_wire": {"about": "In r²SCAN. The shares of the conductance along [100] weigh each state by its projections on the atoms' spheres, which favour d orbitals.", "a_bond_joins_atoms_of_the_ideal_cut_within_A": 3.49, "percent_of_the_bulk's_bonds_lost": 48, "mean_change_in_a_bond's_length_percent": -4.8, "widest_distance_across_between_nuclei_A": 4.7, "percent_of_atoms_that_lost_a_bond": 100, "percent_of_the_conductance_on_those": 100}, "structure_in_r²SCAN": {"repeat_A": [[5.2049, 0.0, 0.0]], "currents'_directions": {"[100]": [1.0, 0.0, 0.0]}, "atoms_A": [["Nb", 1.301, 3.36, 7.979], ["Nb", 3.904, 3.36, 7.979], ["Al", 2.602, 5.836, 8.171], ["Al", 0.0, 3.166, 5.502], ["Nb", 0.0, 5.695, 6.918], ["Nb", 2.602, 4.419, 5.642], ["Nb", 0.0, 5.334, 9.308], ["Nb", 2.602, 2.03, 6.005]], "their_moments_muB": [0.0, 0.0, 0.0, 0.0, 0.01, 0.01, 0.45, 0.45]}, "notes_on_the_results": {"doubts": ["It has moments in r²SCAN, unlike the bulk in these runs. r²SCAN tends to overestimate a metal's moments, so they may be too large or spurious.", "The methods differ by over half on the largest moment, which is part of their spread.", "PBEsol's state has some spin, which PBEsol+SOC leaves out, so their difference needn't have the size, or even the sign, of spin–orbit coupling's own effect.", "In r²SCAN two starts ended in different states of the spins. "]}, "run_times": ["r²SCAN relaxation of a bulk crystal, in VASP, 2 runs (8 atoms): 41 to 96 s each on 16 vCPUs (AMD EPYC).", "r²SCAN bands of a bulk crystal, in VASP (8 atoms): 322 s on 32 vCPUs (AMD EPYC).", "PBEsol relaxation of a bulk crystal, in VASP, 2 runs (8 atoms): 20 to 52 s each on 16 vCPUs (AMD EPYC).", "PBEsol bands of a bulk crystal, in VASP (8 atoms): 122 s on 32 vCPUs (Intel Xeon).", "RPBE relaxation of a bulk crystal, in VASP, 2 runs (8 atoms): 23 to 53 s each on 16 vCPUs (AMD EPYC).", "RPBE bands of a bulk crystal, in VASP (8 atoms): 113 s on 32 vCPUs (AMD EPYC).", "PBEsol bands with spin–orbit coupling of a bulk crystal, in VASP (8 atoms): 656 s on 32 vCPUs (AMD EPYC).", "PBEsol relaxation of a wire, in VASP, 2 runs (8 atoms): 163 to 200 s each on 16 vCPUs (AMD EPYC, Intel Xeon).", "r²SCAN relaxation of a wire, in VASP, 2 runs (8 atoms): 462 to 516 s each on 16 vCPUs (AMD EPYC).", "r²SCAN single point of a wire, in VASP, 8 runs (8 atoms): 356 to 1,318 s each on 16 vCPUs (AMD EPYC, Intel Xeon).", "r²SCAN bands of a wire, in VASP, 2 runs (8 atoms): 1,532 to 1,828 s each on 16 vCPUs (AMD EPYC, Intel Xeon).", "r²SCAN single point of a bulk crystal, in VASP (8 atoms): 185 s on 16 vCPUs (AMD EPYC).", "PBEsol bands of a wire, in VASP (8 atoms): 879 s on 16 vCPUs (AMD EPYC).", "PBEsol single point of a wire, in VASP (8 atoms): 211 s on 16 vCPUs (Intel Xeon).", "PBEsol single point of a bulk crystal, in VASP (8 atoms): 93 s on 16 vCPUs (Intel Xeon).", "RPBE bands of a wire, in VASP (8 atoms): 823 s on 16 vCPUs (AMD EPYC).", "RPBE single point of a wire, in VASP (8 atoms): 169 s on 16 vCPUs (AMD EPYC).", "RPBE single point of a bulk crystal, in VASP (8 atoms): 110 s on 16 vCPUs (AMD EPYC).", "PBEsol bands with spin–orbit coupling of a wire, in VASP (8 atoms): 1,656 s on 16 vCPUs (AMD EPYC).", "r²SCAN relaxation and then bands of a wire, in VASP (8 atoms): 3,383 s on 16 vCPUs (AMD EPYC)."]}